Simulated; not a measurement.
{"step": "SiH3N(CH3)2* → SiH2N(CH3)2* + H*", "covered_by": "PF3*, 6 in the cell, or 3.8 a nm²", "face": "IrSi(011)", "about": "Part of a network of reactions for the thermal atomic layer deposition of IrSi on itself. The slab was cut from the crystal at rev-vdW-DF2's lattice (a = 5.556, b = 3.295, c = 6.265 Å), and is 7.4 Å thick, with its lowest 50% of atoms held and Si outermost. In rev-vdW-DF2 it had the lowest surface energy, by only 1 to 3%, of 38 endings of 9 low-index faces that aren't polar, each in its smallest cell, at chemical potentials midway between those of the film's equilibria with its two neighbouring solids. In rev-vdW-DF2's tests of this slab with Cl, CO and an adatom, a finer k-mesh than the energies' moved an energy of adsorption by up to 0.03 eV (1.6%), and more held layers by 0.07 eV (4.1%), where the percentages are of those energies' mean size.", "method": "Plane-wave PAW DFT in our DFT code. rev-vdW-DF2 made the structures and vibrations, from starts that learned potentials proposed, and r²SCAN+rVV10, optB88-vdW and RPBE are single points on those structures. optB88-vdW is close kin to rev-vdW-DF2, so their agreement shows little. RPBE has no dispersion, so it binds large fragments too weakly, to the slab and to each other. A star marks what is adsorbed. Energies are electronic, with no zero-point energy unless they say so. PET-MAD ran with D3 dispersion. The slab is Ir48Si48, with its lowest 48 atoms held, in a cell of 1.57 nm² by 27.5 Å, with a dipole correction. Its k-mesh is 2×2 shifted for structures and 2×2 shifted for energies, which are extrapolated from a Gaussian smearing of 0.2 eV. Each energy had a search for lower electronic states. rev-vdW-DF2's also tested for a magnet, and the other methods have spin only where it found one. In a bond or a structure the slab's atoms are marked (s) and the layer's (l), and z is from the slab's highest atom under the layer alone. Atoms count as bonded within 1.22 times the sum of their covalent radii plus 0.1 Å, and hollows of different stacking aren't told apart. Wavenumbers are with the slab held still, so by the reduced mass the stretch of a bond to one of its atoms is too low, by up to about half where that atom is much the lighter. The layer is held still too, so the stretch of a heavy atom's bond to one of its light atoms can be several times too low. The layer's copies are spectators, and whatever the equation names is added to them. Every structure has that same count, which stay whole on the slab but are arranged anew, and its energy is taken against the layer alone, as its own search arranged it, which needn't be the lowest way. What is added can squeeze the spectators into the rest of a small cell, which can cost more than on a wide face at this coverage. Only a metal atom that is added, bare or in a complex, may bond to spectators, and not if one of its ligands is their like. Any other bond to one counts as another species, and so as another step. Whether such a layer would form, or last at a process's temperature, isn't tested here. Each reactant and product is at its lowest found, in a cell of its own with the whole layer. But SiH3N(CH3)2* was sought by landing the free molecule, so a lower form may lie behind a barrier. A path may pass through such a form, and the values still count from the given one.", "the_layer_alone_in_rev-vdW-DF2": {"copies_by_their_bonds": {"P to 1 Ir": 6}}, "search": "The learned potential PET-MAD began 18 scans and 40 guesses with the bonds half made, tried tops in 64 further arrangements of the spectators, and refined the lowest. DFT tried 3 of its lowest paths, and a lower one may exist. Moves between sites, of the spectators too, are taken to be faster than the step.", "known_errors": ["Against 15 barriers of small molecules on Ru, Rh, Ir and NiAl, derived from measurements (three are those of functionals that match molecular beams, one of them RPBE), the mean absolute error was 0.41 eV (46% of the mean size) in rev-vdW-DF2, 0.50 (55%) in r²SCAN+rVV10, 0.35 (39%) in optB88-vdW and 0.16 (18%) in RPBE. On average rev-vdW-DF2 put the 7 from the gas 0.56 eV (77%) too low, the 5 splittings on the surface 0.29 eV (31%) too low and the 3 recombinations 0.28 eV (22%) too high. In rev-vdW-DF2, 29 differences between them of over 0.2 eV (0.87 on average) were 58% off, and 86% had the right sign. So rev-vdW-DF2 missed our pass mark (0.2 eV and 25%, with differences under 50% off and 85% right in sign). RPBE met it. Trends between faces are barely tested. No measured case had a halogen, a precursor or a large ligand, or was on Mo or a silicide.", "That check is of clean faces. Among spectators only two values were checked, water's binding among O on Ru and CO's barrier to burning among O on Rh (with 0.44 of a layer, against the measured 0.5), and the mean absolute error was 0.18 eV (20% of the mean size) in rev-vdW-DF2, 0.33 (37%) in r²SCAN+rVV10, 0.18 (21%) in optB88-vdW and 0.27 (30%) in RPBE. These are too few for a pass.", "A lower arrangement may exist. A fragment that is no step's reactant has seldom had such a start.", "Of 161 random states and tops on covered faces, a search twice as long from another seed found one lower by over 0.1 eV for 29 (18%), by 1.12 eV at most, and only a higher one for 25. It found one for 1 of the 2 that had none.", "In 14 random cases with no spin in the narrower cells, VASP's r²SCAN+rVV10 gave the saddles' heights over their two ends within 0.008 eV of this program's on average (1.0% of their mean size), and 0.04 eV at worst."], "outcome": "The top is a saddle that was converged on DFT's forces, with a negative curvature along its mode. DFT relaxations from its two sides gave the structures before and after it. Those could stop at 0.05 eV/Å, so either may be a shelf and no true minimum.", "top_above_the_reactants_eV": {"covered": {"rev-vdW-DF2": 0.38, "r²SCAN+rVV10": 0.44, "optB88-vdW": 0.41, "RPBE": 0.47, "range": "0.09 eV, 21% of their mean size (0.06 eV without RPBE)"}, "clean": {"rev-vdW-DF2": 0.06, "r²SCAN+rVV10": 0.07, "optB88-vdW": 0.09, "RPBE": 0.13}}, "top_above_the_free_molecule_eV": {"covered": {"rev-vdW-DF2": -0.35, "r²SCAN+rVV10": -0.48, "optB88-vdW": -0.46, "RPBE": 1.48, "range": "1.96 eV, 283% of their mean size (0.13 eV without RPBE)", "signs": "differ, but only by RPBE's"}, "clean": {"rev-vdW-DF2": -1.43, "r²SCAN+rVV10": -1.68, "optB88-vdW": -1.39, "RPBE": -0.22}}, "rise_of_the_top_from_the_clean_face_eV": {"rev-vdW-DF2": 1.08, "r²SCAN+rVV10": 1.2, "optB88-vdW": 0.94, "RPBE": 1.7, "range": "0.76 eV, 62% of their mean size (0.26 eV without RPBE)", "signs": "agree"}, "rates": {"about": "By transition-state theory, at kT/h over the highest in free energy of the top and the two sides, with no tunnelling, diffusion or count of equivalent paths. Where two fragments meet, a constant is per site, and is to be multiplied by both coverages. The adsorbate's atoms vibrate harmonically on a rigid slab, with imaginary modes and those under 50 cm⁻¹ raised to that, which understates the entropy of what is loosely bound. They leave out the layer's own vibrations and the entropy of its arrangements. The products apart have no energy here, so no rise to them is counted.", "°C": [200, 300, 400], "forward": {"rev-vdW-DF2_zero_point_change_to_the_top_eV": -0.06, "rev-vdW-DF2_prefactor_over_the_top_at_300_°C_per_s": "2.5e+12", "log10_rate_constant_per_s": {"rev-vdW-DF2": [9.0, 9.6, 10.1], "r²SCAN+rVV10": [8.4, 9.1, 9.6], "optB88-vdW": [8.7, 9.3, 9.8], "RPBE": [8.1, 8.8, 9.4], "range": [0.9, 0.8, 0.7], "range_without_RPBE": [0.6, 0.5, 0.5]}}, "from_the_gas": {"about": "Of an ideal gas that is trapped at every collision, and then either leaves or takes this step, on 15 sites a nm². It assumes a free way to where the path begins, which may be a ready hole in the layer, so the real chance may be orders of magnitude lower.", "collisions_per_site_and_s_at_10_Pa": [9300.0, 8500.0, 7800.0], "log10_chance_per_collision_if_the_way_in_is_free": {"rev-vdW-DF2": [-3.4, -3.8, -4.1], "r²SCAN+rVV10": [-2.0, -2.7, -3.2], "optB88-vdW": [-2.2, -2.9, -3.4], "RPBE": [-22.8, -19.9, -17.8], "range": [20.8, 17.2, 14.6], "range_without_RPBE": [1.4, 1.1, 0.9]}}}, "in_rev-vdW-DF2": {"apart": {"SiH3N(CH3)2*": "N to 1 Si"}, "along_the_path": {"before": {"eV_against_the_top_on_the_structures_mesh": -0.2, "parting_Si10–H13_Å": 1.48, "bonded": "N to 1 Si"}, "top": {"eV_against_the_top_on_the_structures_mesh": 0.0, "parting_Si10–H13_Å": 1.59, "bonded": "N to 1 Si; Si to 1 Ir and 1 Si; H to 1 Ir"}, "after": {"eV_against_the_top_on_the_structures_mesh": -0.75, "parting_Si10–H13_Å": 2.63, "bonded": "N to 1 Si; Si to 1 Ir and 1 Si; H to 1 Ir"}}, "at_the_top": {"bonds_to_the_slab_Å": {"N5–Si(s)": [1.93], "Si10–Si(s)": [2.91], "Si10–Ir(s)": [2.98], "H13–Ir(s)": [1.93]}, "own_bonds_Å": {"C1–N5": 1.49, "N5–C6": 1.49, "N5–Si10": 1.86, "Si10–H11": 1.51, "Si10–H12": 1.48, "Si10–H13": 1.59}, "bader_charge_e": -0.02, "bader_charges_e": {"C1": 0.27, "N5": -1.55, "C6": 0.28, "Si10": 2.52}, "work_function_eV": {"the_layer_alone": 5.29, "with_it": 4.65}, "wavenumbers_cm-1": "155i 97 120 140 206 237 252 295 326 352 385 450 537 608 722 795 882 903 992 1002 1073 1107 1150 1208 1381 1407 1417 1430 1438 1447 1471 2071 2210 2936 2944 3012 3030 3038 3067", "to_the_nearest_spectators_Å": ["H2–F(l) 2.37", "H9–F(l) 2.38", "Si10–F(l) 2.66"], "structure_Å": "C1 0.00 0.00 2.80; H2 0.87 0.54 2.42; H3 -0.19 0.28 3.85; H4 0.20 -1.08 2.74; N5 -1.20 0.33 1.97; C6 -2.36 -0.45 2.47; H7 -2.13 -1.52 2.43; H8 -2.57 -0.16 3.52; H9 -3.24 -0.24 1.85; Si10 -1.47 2.16 2.05; H11 -2.14 2.25 3.39; H12 -0.10 2.67 2.30; H13 -2.71 2.64 1.18; Si(s) -0.84 0.11 0.08; Ir(s) -0.52 2.40 -0.77; Ir(s) -3.15 3.43 -0.52; F(l) 2.96 -0.55 2.67; F(l) -5.03 -1.75 2.25; F(l) -1.31 4.81 2.26"}}, "notes": ["On the clean face, the saddle's mode hardly changes the reacting Si–H distance, so it's mainly another motion, such as a turn, a slide or an approach to the slab.", "In RPBE the reactant lies above the free molecule at this structure, so barriers and rates from that state mean little there."], "doubts": ["The barrier to getting through the layer from the gas has no estimate here, and may be what limits this step.", "Some of these results are doubtful; see the notes after them."], "notes_on_the_results": {"doubts": ["SiH3N(CH3)2* on the clean face has a pose 0.61 eV lower in rev-vdW-DF2 that counts as broken, though its Si–H distance is only 2.02 Å, so its energy depends on where a bond is taken to end.", "In rev-vdW-DF2 1 of 5 starts of SiH3N(CH3)2* on the clean face didn't stay as they were. The lowest of those became SiH2N(CH3)2* + H*, 0.61 eV below the given state, which may be short-lived.", "On PET-MAD 19 of 112 starts of SiH3N(CH3)2* on the clean face broke up, so it may split as it lands. Its state is only the lowest that stayed whole."]}, "run_times": ["a search for a fragment's layers with the learned potential PET-MAD (144 atoms): 4,819 s on 16 vCPUs (AMD EPYC).", "anneals by molecular dynamics, and relaxations with a learned potential, and not DFT (120 atoms): 139 s on one shared H100.", "relaxations with a learned potential, and not DFT (120 atoms): 2 s on one shared H100.", "rev-vdW-DF2 relaxation of a slab in our DFT code, 5 runs (120 atoms): 153 to 298 s each on 16 vCPUs (AMD EPYC, Intel Xeon).", "rev-vdW-DF2 single point on a slab in our DFT code, with a search for lower electronic states, 4 runs (120 to 133 atoms): 55 to 695 s each on 16 vCPUs (AMD EPYC).", "a search for a fragment's poses with the learned potential PET-MAD (109 atoms): 1,099 s on 16 vCPUs (AMD EPYC).", "a search for a step's saddles with the learned potential PET-MAD, 2 runs (109 to 133 atoms): 1,589 to 3,566 s each on 16 vCPUs (Intel Xeon).", "a search for a fragment's poses among spectators with the learned potential PET-MAD (133 atoms): 729 s on 16 vCPUs (AMD EPYC).", "rev-vdW-DF2 search for a saddle and its ends in our DFT code, with the learned potential PET-MAD choosing the steps (133 atoms): 2,976 s on 16 vCPUs (Intel Xeon).", "r²SCAN+rVV10 single point on a slab in our DFT code, with a search for lower electronic states, 2 runs (120 to 133 atoms): 211 to 240 s each on 16 vCPUs (AMD EPYC).", "optB88-vdW single point on a slab in our DFT code, with a search for lower electronic states, 2 runs (120 to 133 atoms): 74 to 152 s each on 16 vCPUs (AMD EPYC, Intel Xeon).", "RPBE single point on a slab in our DFT code, with a search for lower electronic states, 2 runs (120 to 133 atoms): 57 to 67 s each on 16 vCPUs (AMD EPYC, Intel Xeon).", "rev-vdW-DF2 force constants of an adsorbate by finite differences in our DFT code, 3 runs (133 atoms): 1,313 to 1,875 s each on 16 vCPUs (Intel Xeon)."]}